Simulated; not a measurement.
{"formula": "Ca3Cr3N5", "space_group": "P-1", "property": "phonon spectrum", "method": {"name": "harmonic phonons by finite displacements in r²SCAN", "program": "The DFT code for the forces and phonopy 4.13 for the interpolation, with our own scripts for the force constants and sums", "known_error": "In our tests on crystals that r²SCAN makes magnetic metals, the highest optical frequency at Γ, without any longitudinal shift, was typically 4% from the measured one and at worst 19% (12 crystals), but it gave a stable ferromagnet (hcp Co) a large imaginary mode in two programs."}, "notes": ["The force constants are from frozen waves at 8 distinct wavevectors, on a superlattice that is at least 11 Å across. The softest waves were calculated again with more k-points.", "The electrons are smeared by 0.15 eV, which weakens any anomaly that comes from the Fermi surface.", "The sums over the modes are given whether or not the crystal survives to each temperature, and leave out anharmonicity, thermal expansion, the electrons' part and the spins' part.", "The k-points can move a metal's low modes far: in our tests a denser mesh raised one by half in one metal, and made a large imaginary one real in another.", "An instability that the Fermi surface causes between the calculated wavevectors could be missed, as could a weak one to a uniform strain.", "The Debye temperature is that of a Debye spectrum with the same mean frequency, and can lie far from the usual one, which rests on the sound waves.", "The dispersion's lines are in the reciprocal axes of the conventional cell, and run from Γ up to the wave that doubles the primitive cell. A point with * is interpolated, which is least sure for the lowest branches, and can make a real mode imaginary.", "Wavevectors q are in the reciprocal axes of the conventional cell.", "The remaining notes are on the crystal's structure and ground state.", "r²SCAN can give a metal moments that are too large, or that the real one lacks, and can choose the wrong order.", "r²SCAN puts the magnetic metals Cr, Fe and Co too low in energy beside many of their compounds, so this crystal's energy above the hull may be too high."], "caution": "The crystal's structure or ground state is in some doubt; see the notes after the results.", "values": {"has_imaginary_modes": false, "highest_frequency_cm-1": 702, "optical_frequencies_at_gamma_cm-1": [88, 110, 110, 128, 140, 151, 152, 154, 157, 173, 175, 187, 193, 198, 206, 211, 211, 215, 218, 230, 232, 238, 244, 254, 257, 264, 266, 268, 271, 284, 288, 293, 301, 305, 324, 329, 338, 344, 350, 353, 354, 383, 392, 416, 430, 446, 450, 471, 474, 510, 513, 530, 541, 567, 585, 608, 621, 624, 646, 650, 665, 690, 697], "frequencies_at_zone_boundary_cm-1": {"q = (1/2, 1/2, 1/2)": [44, 70, 74, 91, 109, 115, 125, 139, 142, 150, 159, 174, 176, 181, 185, 189, 198, 198, 208, 211, 213, 223, 228, 230, 237, 237, 239, 254, 255, 270, 271, 274, 275, 282, 293, 310, 313, 315, 324, 327, 336, 343, 365, 373, 381, 382, 424, 426, 436, 447, 477, 485, 505, 518, 529, 544, 567, 571, 587, 605, 622, 636, 659, 682, 693, 698], "q = (1/2, 0, 0)": [48, 83, 91, 99, 105, 117, 122, 128, 142, 144, 146, 167, 175, 184, 188, 191, 197, 202, 210, 210, 220, 222, 222, 225, 232, 236, 246, 252, 257, 262, 276, 286, 287, 290, 292, 301, 308, 313, 321, 329, 342, 345, 354, 364, 382, 390, 423, 429, 455, 456, 476, 480, 495, 521, 530, 542, 557, 573, 590, 614, 638, 639, 670, 679, 682, 697], "q = (0, 1/2, 1/2)": [57, 76, 82, 93, 94, 106, 111, 132, 138, 140, 159, 165, 167, 169, 180, 195, 196, 202, 204, 210, 226, 228, 235, 237, 240, 243, 248, 250, 254, 259, 268, 278, 285, 286, 292, 302, 318, 320, 332, 341, 347, 349, 356, 363, 378, 384, 416, 421, 434, 446, 476, 483, 505, 515, 530, 537, 556, 592, 607, 608, 630, 634, 652, 671, 680, 692], "q = (1/2, 1/2, 0)": [57, 75, 77, 90, 91, 122, 124, 125, 152, 158, 160, 168, 173, 178, 185, 194, 197, 198, 204, 208, 225, 227, 229, 235, 237, 241, 251, 251, 258, 261, 264, 275, 278, 283, 291, 309, 311, 323, 323, 332, 334, 345, 359, 368, 373, 388, 426, 430, 450, 454, 474, 478, 499, 515, 530, 546, 562, 573, 583, 614, 620, 641, 679, 681, 686, 691], "q = (0, 1/2, 0)": [63, 70, 80, 90, 108, 113, 124, 134, 135, 151, 161, 165, 167, 180, 184, 191, 191, 201, 211, 213, 220, 223, 230, 232, 233, 238, 250, 255, 259, 266, 272, 281, 282, 283, 285, 289, 317, 324, 326, 331, 343, 350, 355, 361, 376, 396, 421, 433, 442, 452, 465, 475, 510, 513, 527, 545, 570, 573, 614, 617, 629, 632, 650, 671, 690, 693], "q = (0, 0, 1/2)": [67, 71, 81, 87, 96, 115, 124, 125, 131, 144, 145, 156, 171, 182, 187, 189, 194, 207, 208, 211, 215, 216, 230, 234, 241, 244, 250, 255, 258, 264, 271, 274, 279, 285, 305, 308, 309, 318, 330, 342, 344, 348, 358, 366, 387, 389, 409, 420, 433, 455, 475, 477, 501, 516, 530, 540, 562, 583, 592, 625, 629, 633, 650, 665, 683, 695], "q = (1/2, 0, 1/2)": [70, 76, 100, 104, 110, 122, 126, 135, 143, 148, 156, 161, 162, 167, 175, 199, 202, 208, 209, 210, 216, 217, 225, 233, 235, 240, 244, 248, 251, 262, 264, 274, 278, 281, 288, 293, 304, 322, 328, 330, 346, 347, 354, 374, 386, 391, 428, 430, 438, 448, 478, 478, 511, 512, 532, 540, 555, 578, 585, 608, 630, 641, 658, 670, 692, 702]}, "dispersion_cm-1": {"(ζ, 0, 0)": {"ζ = 0": [0, 0, 0, 88, 110, 110, 128, 140, 151, 152, 154, 157, 173, 175, 187, 193, 198, 206, 211, 211, 215, 218, 230, 232, 238, 244, 254, 257, 264, 266, 268, 271, 284, 288, 293, 301, 305, 325, 329, 338, 344, 350, 353, 354, 383, 392, 416, 430, 446, 450, 471, 474, 510, 513, 531, 541, 567, 585, 608, 621, 624, 646, 650, 665, 690, 697], "ζ = 1/4*": [47, 56, 82, 88, 111, 113, 124, 126, 142, 152, 155, 160, 167, 181, 183, 190, 196, 201, 206, 212, 219, 221, 225, 231, 237, 239, 253, 256, 263, 269, 272, 279, 282, 288, 294, 301, 308, 320, 322, 328, 346, 347, 356, 361, 382, 391, 419, 430, 450, 455, 473, 476, 502, 518, 531, 542, 559, 586, 592, 618, 634, 642, 664, 667, 688, 698], "ζ = 1/2": [48, 83, 91, 99, 105, 117, 122, 128, 142, 144, 146, 167, 175, 184, 188, 191, 197, 202, 210, 210, 220, 222, 222, 225, 232, 236, 246, 252, 257, 262, 276, 286, 287, 290, 292, 301, 308, 313, 321, 329, 342, 345, 354, 364, 382, 390, 423, 429, 455, 456, 476, 480, 495, 521, 530, 542, 557, 573, 590, 614, 638, 639, 670, 679, 682, 697]}, "(0, ζ, 0)": {"ζ = 0": [0, 0, 0, 88, 110, 110, 128, 140, 151, 152, 154, 157, 173, 175, 187, 193, 198, 206, 211, 211, 215, 218, 230, 232, 238, 244, 254, 257, 264, 266, 268, 271, 284, 288, 293, 301, 305, 325, 329, 338, 344, 350, 353, 354, 383, 392, 416, 430, 446, 450, 471, 474, 510, 513, 531, 541, 567, 585, 608, 621, 624, 646, 650, 665, 690, 697], "ζ = 1/4*": [34, 51, 81, 85, 99, 114, 125, 132, 148, 148, 156, 163, 167, 173, 183, 194, 203, 204, 209, 213, 217, 225, 227, 228, 239, 247, 251, 256, 262, 267, 269, 275, 281, 284, 290, 294, 313, 323, 328, 337, 340, 351, 352, 367, 372, 396, 420, 431, 445, 449, 470, 474, 510, 512, 529, 543, 568, 580, 608, 620, 626, 640, 650, 668, 690, 695], "ζ = 1/2": [63, 70, 80, 90, 108, 113, 124, 134, 135, 151, 161, 165, 167, 180, 184, 191, 191, 201, 211, 213, 220, 223, 230, 232, 233, 238, 250, 255, 259, 266, 272, 281, 282, 283, 285, 289, 317, 324, 326, 331, 343, 350, 355, 361, 376, 396, 421, 433, 442, 452, 465, 475, 510, 513, 527, 545, 570, 573, 614, 617, 629, 632, 650, 671, 690, 693]}, "(0, 0, ζ)": {"ζ = 0": [0, 0, 0, 88, 110, 110, 128, 140, 151, 152, 154, 157, 173, 175, 187, 193, 198, 206, 211, 211, 215, 218, 230, 232, 238, 244, 254, 257, 264, 266, 268, 271, 284, 288, 293, 301, 305, 325, 329, 338, 344, 350, 353, 354, 383, 392, 416, 430, 446, 450, 471, 474, 510, 513, 531, 541, 567, 585, 608, 621, 624, 646, 650, 665, 690, 697], "ζ = 1/4*": [39, 42, 70, 89, 96, 116, 118, 128, 140, 148, 156, 159, 168, 180, 190, 195, 197, 205, 208, 212, 217, 221, 226, 231, 233, 243, 255, 257, 260, 266, 270, 273, 282, 286, 297, 304, 310, 324, 331, 335, 343, 349, 356, 362, 384, 391, 412, 426, 437, 456, 473, 476, 504, 515, 530, 541, 564, 586, 598, 624, 625, 640, 650, 665, 686, 697], "ζ = 1/2": [67, 71, 81, 87, 96, 115, 124, 125, 131, 144, 145, 156, 171, 182, 187, 189, 194, 207, 208, 211, 215, 216, 230, 234, 241, 244, 250, 255, 258, 264, 271, 274, 279, 285, 305, 308, 309, 318, 330, 342, 344, 348, 358, 366, 387, 389, 409, 420, 433, 455, 475, 477, 501, 516, 530, 540, 562, 583, 592, 625, 629, 633, 650, 665, 683, 695]}}, "density_of_states": {"bin_width_cm-1": 40, "percent_of_modes": [0, 3, 6, 7, 9, 12, 11, 8, 8, 5, 4, 5, 4, 4, 3, 5, 3, 3]}, "mean_frequency_cm-1": 327, "mean_frequency_by_element_cm-1": {"Ca": 201, "Cr": 287, "N": 428}, "debye_temperature_of_the_mean_frequency_K": 628, "widest_gap_cm-1": 12, "branch_groups": [{"branches": 46, "range_cm-1": [0, 397], "kinetic_energy_percent": {"Ca": 39, "Cr": 32, "N": 29}}, {"branches": 4, "range_cm-1": [409, 458], "kinetic_energy_percent": {"N": 74, "Cr": 24}}, {"branches": 2, "range_cm-1": [465, 485], "kinetic_energy_percent": {"N": 87}}, {"branches": 4, "range_cm-1": [495, 547], "kinetic_energy_percent": {"N": 83, "Cr": 16}}, {"branches": 10, "range_cm-1": [554, 702], "kinetic_energy_percent": {"N": 86, "Cr": 14}}], "zero_point_energy_meV_per_atom": 60.9, "vibrational_free_energy_meV_per_atom": {"50 K": 61, "100 K": 59, "200 K": 50, "298 K": 33, "600 K": -57, "1000 K": -233}, "vibrational_entropy_J_per_K_mol_atoms": {"50 K": 1.1, "100 K": 4.7, "200 K": 13.2, "298 K": 20.4, "600 K": 35.8, "1000 K": 48.0}, "isochoric_heat_capacity_J_per_K_mol_atoms": {"50 K": 2.7, "100 K": 8.3, "200 K": 16.1, "298 K": 19.9, "600 K": 23.4, "1000 K": 24.4}, "isochoric_specific_heat_at_298_K_J_per_g_K": 0.631, "mean_on_site_force_constant_N_per_m": {"Ca": 109, "Cr": 319, "N": 175}, "rms_displacement_along_one_axis_at_298_K_Å": {"Ca": 0.096, "Cr": 0.073, "N": 0.096}, "rms_displacement_along_one_axis_at_0_K_Å": {"Ca": 0.051, "Cr": 0.04, "N": 0.061}, "rms_displacement_by_axis_at_298_K_Å": {"Ca": {"a": 0.099, "b": 0.098, "c": 0.085}, "Cr": {"a": 0.068, "b": 0.079, "c": 0.071}, "N": {"a": 0.095, "b": 0.1, "c": 0.094}}}, "structure": {"cell": {"a": 5.682, "b": 6.9, "c": 8.255, "alpha": 107.7, "beta": 104.54, "gamma": 96.08}, "sites": [["Ca", "2i", 0.1549, 0.1654, 0.2025], ["Ca", "2i", 0.1659, 0.3645, 0.8818], ["Ca", "2i", 0.3153, 0.924, 0.6081], ["Cr", "2i", 0.2063, 0.4594, 0.5674], ["Cr", "2i", 0.3748, 0.6215, 0.2947], ["Cr", "2i", 0.4011, 0.8191, 0.9693], ["N", "2i", 0.1034, 0.5665, 0.3765], ["N", "2i", 0.26, 0.032, 0.9031], ["N", "2i", 0.2595, 0.7252, 0.1085], ["N", "2i", 0.3397, 0.2117, 0.511], ["N", "2i", 0.4632, 0.6073, 0.7939]], "relaxed_in": "r²SCAN", "starting_structure": "a calculated one from the Materials Project"}, "ground_state": {"method": "r²SCAN", "program": "dft", "energy_above_hull_meV_per_atom": 110, "magnetic_order": "antiferromagnetic"}, "notes_on_the_results": {"notes": ["The zone's boundary is listed only where a wave doubles the cell. The softest mode there has 47% of its kinetic energy on Ca, 33% on Cr and 20% on N.", "The forces are those of its calculated antiferromagnetic order at 0 K.", "The remaining notes are on the crystal's structure and ground state.", "Without a U, r²SCAN may turn an insulating nitride with moments into a metal: in our tests HSE06 opened a gap of over 0.3 eV in 12 of 40 such metals."]}, "run_times": {"this_property": ["r²SCAN single point, 332 runs (spin-polarised): from 48 s (22 atoms, 192 k-points) to 17 min (44 atoms, 180 k-points) on 16 vCPUs, summing to 22 h.", "phonopy, phonon spectrum and thermal properties from given force constants (22 atoms): 3 s on 4 vCPUs (Intel Xeon).", "phonopy, phonon density of states from given force constants (22 atoms): 2 s on 4 vCPUs (Intel Xeon).", "phonopy, phonon dispersion from given force constants (22 atoms): 1 s on 4 vCPUs (Intel Xeon).", "Together these used 352 vCPU-hours."]}}